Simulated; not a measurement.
{"series": "O in place of the X (X is the site's own atom), at the dangling bond that H162 leaves in a stack of Si₃N₄ on the polar faces of Al₀.₂₅Ga₀.₇₅N, and in stacks of the same bonding, by the channel's share of Al", "what_changes": "the channel's share of Al", "about": "These values are gathered from the members' own records, and the series may have further members that aren't given here. A pair of members is compared in the methods that have both. The methods disagree on it if two put it in opposite orders, each by more than any stated margin, and it's otherwise too close to tell if one is within that margin. Signs are counted likewise. A percentage is null where the mean size is within the margin. Agreement between methods doesn't show that they're right.", "quantities": [{"quantity": "the energy that passivation takes up, in eV, with atoms exchanged with their elements and the Fermi level at mid-gap in the material that each member names", "methods_and_checks": [{"for": ["0%: a dangling bond on N, backed by three Ga, with GaN"], "about": "Plane-wave PAW DFT, with waves that fade out about a cutoff of 510 eV and end at 561, the one k-point (¼, ¼, ¼) and 0.01 eV of Gaussian smearing. The meta-GGA r²SCAN and the screened hybrid HSE06 each relaxed all the atoms, at a fixed lattice. The learned potential PET-MAD proposed the forms. Each defect is in its lowest held charge, and a group such as OH is whole unless a note says otherwise. A layer's band edges are calculated apart, in the same functional on a k-mesh, and lined up by the potential at its inner atoms. They are the bulk material's, and lack a thin layer's confinement, though a monolayer's are those of the lone sheet. A crystal's have r²SCAN's shift from spin–orbit coupling, which nothing else has, and a glass's lie in the tails of its bands. Against 10 measured activation energies of H₂'s reaction with dangling bonds and of the H's loss, with zero-point terms, HSE06 was 0.35 eV off on average (16% of their size). That missed our marks, but beat predicting no change between like cases. The others' mean misses were: HISS 0.36 eV (17%), r²SCAN 0.39 eV (18%). At the Si and Ge of a channel, its barriers counted from H₂ in the gas were on average 0.33 eV too low (21%), and its energies to free an H atom 0.48 eV too high (18%). Some of the measured barriers count from H₂ dissolved in the oxide, which could move that first error by 0.1 eV (6%) either way. Those are all in Si, SiGe, SiC or SiO₂, and no other material's, passivant's or step's energy was checked. r²SCAN's anharmonic X–H stretches were on average 2.6% from 12 measured ones, some of them on free surfaces. That failed our check, as it did no better between like cases than predicting no change. Against 10 measured levels of dangling bonds at Si and SiC under SiO₂, HSE06 was 0.58 eV off on average (28% of the gap). That failed our check, as it did no better between like cases than predicting no change. On Si its +1/0 levels were on average 0.31 eV too low (28%), and its 0/−1 levels 0.13 eV too high (12%). On SiC those of a C adatom over a second-layer C, which may not be the measured centre, were 2.01 eV too high (62%). On the hollow site, which was tried afterwards, its +1/0 level was 0.43 eV too low (13%), and its 0/−1 level 0.92 eV too high (28%). Against 46 measured levels of main-group defects in bulk crystals, placed in the middle of such stacks' channels, HSE06 gave a value for 43, and was 0.13 eV off on average (7% of the gap). That missed our marks, but beat predicting no change between like cases. Against 24 measured levels of transition metals placed likewise, HSE06 was 0.18 eV off on average (13% of the gap). That passed our check. Against 9 measured levels in insulators, which are less surely assigned, HSE06 gave a value for 7, and was 0.54 eV off on average (8% of the insulator's calculated gap), mostly too low. That missed our marks, but beat predicting no change between like cases. Against 36 measured valence offsets at insulators, HSE06 was 0.73 eV off on average (36% of their size), mostly too low. That missed our marks, but beat predicting no change between like cases. HSE06's isotropic hyperfine couplings were a median of 22% from 9 measured ones. That missed our marks, but beat predicting no change between like cases. For Si₃N₄ on the polar faces of GaN, the HSE06 barrier for holes from amorphous Si₃N₄ into GaN, at its (0001) face, is 0.10 eV (23%) over the median of 4 laboratories' measurements, which span 1.6 eV. For Si₃N₄ on the polar faces of GaN, the HSE06 barrier for holes from GaN into amorphous Si₃N₄, at its (000-1) face, is 0.51 eV (11% of the latter layer's calculated gap) under the median of 2 laboratories' measurements. At the nitride's K centre (a dangling bond on Si with three N behind it), HSE06 had the neutral's spin on that Si, as measured, at 6 of 6 sites, and the measured negative U at 2 of 6 sites (with no value at 1). The mean of its two levels was 1.22 eV too low (27% of the gap). This is no independent check. "}, {"for": ["25%: a dangling bond on N, backed by two Al and one Ga, with Al₀.₂₅Ga₀.₇₅N"], "about": "Plane-wave PAW DFT, with waves that fade out about a cutoff of 510 eV and end at 561, the one k-point (¼, ¼, ¼) and 0.01 eV of Gaussian smearing. The meta-GGA r²SCAN and the screened hybrid HSE06 each relaxed all the atoms, at a fixed lattice. The learned potential PET-MAD proposed the forms. Each defect is in its lowest held charge, and a group such as OH is whole unless a note says otherwise. A layer's band edges are calculated apart, in the same functional on a k-mesh, and lined up by the potential at its inner atoms. They are the bulk material's, and lack a thin layer's confinement, though a monolayer's are those of the lone sheet. A crystal's have r²SCAN's shift from spin–orbit coupling, which nothing else has, and a glass's lie in the tails of its bands. Against 10 measured activation energies of H₂'s reaction with dangling bonds and of the H's loss, with zero-point terms, HSE06 was 0.35 eV off on average (16% of their size). That missed our marks, but beat predicting no change between like cases. The others' mean misses were: HISS 0.36 eV (17%), r²SCAN 0.39 eV (18%). At the Si and Ge of a channel, its barriers counted from H₂ in the gas were on average 0.33 eV too low (21%), and its energies to free an H atom 0.48 eV too high (18%). Some of the measured barriers count from H₂ dissolved in the oxide, which could move that first error by 0.1 eV (6%) either way. Those are all in Si, SiGe, SiC or SiO₂, and no other material's, passivant's or step's energy was checked. r²SCAN's anharmonic X–H stretches were on average 2.6% from 12 measured ones, some of them on free surfaces. That failed our check, as it did no better between like cases than predicting no change. Against 10 measured levels of dangling bonds at Si and SiC under SiO₂, HSE06 was 0.58 eV off on average (28% of the gap). That failed our check, as it did no better between like cases than predicting no change. On Si its +1/0 levels were on average 0.31 eV too low (28%), and its 0/−1 levels 0.13 eV too high (12%). On SiC those of a C adatom over a second-layer C, which may not be the measured centre, were 2.01 eV too high (62%). On the hollow site, which was tried afterwards, its +1/0 level was 0.43 eV too low (13%), and its 0/−1 level 0.92 eV too high (28%). Against 46 measured levels of main-group defects in bulk crystals, placed in the middle of such stacks' channels, HSE06 gave a value for 43, and was 0.13 eV off on average (7% of the gap). That missed our marks, but beat predicting no change between like cases. Against 24 measured levels of transition metals placed likewise, HSE06 was 0.18 eV off on average (13% of the gap). That passed our check. Against 9 measured levels in insulators, which are less surely assigned, HSE06 gave a value for 7, and was 0.54 eV off on average (8% of the insulator's calculated gap), mostly too low. That missed our marks, but beat predicting no change between like cases. Against 36 measured valence offsets at insulators, HSE06 was 0.73 eV off on average (36% of their size), mostly too low. That missed our marks, but beat predicting no change between like cases. HSE06's isotropic hyperfine couplings were a median of 22% from 9 measured ones. That missed our marks, but beat predicting no change between like cases. For Si₃N₄ on the polar faces of Al₀.₂₅Ga₀.₇₅N, the HSE06 barrier for holes from Al₀.₂₅Ga₀.₇₅N into amorphous Si₃N₄, at its (0001) face, is 0.83 eV (19% of the latter layer's calculated gap) under one laboratory's measurement. For Si₃N₄ on the polar faces of Al₀.₂₅Ga₀.₇₅N, the HSE06 barrier for electrons from Al₀.₂₅Ga₀.₇₅N into amorphous Si₃N₄, at its (0001) face, is 0.70 eV (94%) over one laboratory's measurement. At the nitride's K centre (a dangling bond on Si with three N behind it), HSE06 had the neutral's spin on that Si, as measured, at 6 of 6 sites, and the measured negative U at 2 of 6 sites (with no value at 1). The mean of its two levels was 1.22 eV too low (27% of the gap). This is no independent check. "}], "members": [{"member": "0%: a dangling bond on N, backed by three Ga, with GaN", "note": "At mid-gap HSE06 has the charge −1 when bare, and 0 with the passivant.", "HSE06": -4.13, "HISS": -4.21, "r²SCAN": -3.96}, {"member": "25%: a dangling bond on N, backed by two Al and one Ga, with Al₀.₂₅Ga₀.₇₅N", "note": "At mid-gap HSE06 has the charge −1 when bare, and 0 with the passivant.", "HSE06": -4.35, "HISS": -4.45, "r²SCAN": -4.18}], "agreement": {"margin": 0.05, "all methods": {"on_each_member's_sign": {"agree": 2, "disagree": 0}, "on_each_pair's_order": {"agree": 1, "disagree": 0}}, "HISS against HSE06": {"on_each_member's_sign": {"agree": 2, "disagree": 0}, "on_each_pair's_order": {"agree": 1, "disagree": 0}, "mean_difference": -0.09, "mean_absolute_difference_as_percent_of_the_mean_size": 2.1, "mean_absolute_difference_in_changes_between_members_as_percent_of_their_mean_size": 9.1}, "r²SCAN against HSE06": {"on_each_member's_sign": {"agree": 2, "disagree": 0}, "on_each_pair's_order": {"agree": 1, "disagree": 0}, "mean_difference": 0.17, "mean_absolute_difference_as_percent_of_the_mean_size": 4.0, "mean_absolute_difference_in_changes_between_members_as_percent_of_their_mean_size": 0.0}}}]}